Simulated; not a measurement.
{"formula": "Sr3PtIn", "space_group": "C2/m", "property": "plasma frequency and Fermi velocity", "method": {"name": "r²SCAN", "program": "The DFT code and BoltzTraP2 26.3.1", "known_error": "In our tests on 28 metals, its plasma frequencies missed the measured ones by 13% in the median and were mostly too high, most of all in the magnets Fe and FeSn, at 1.7 and 2.6 times the measured."}, "notes": ["BoltzTraP2 interpolated the bands from 1231 irreducible k-points. The sums over the Fermi surface are at 300 K, without spin–orbit coupling. The plasma frequency is Drude's, unscreened. All electrons are taken to have one mean free path λ, which isn't calculated. Correlations that make electrons heavier are left out."], "structure": {"cell": {"a": 16.665, "b": 4.678, "c": 10.799, "beta": 122.63}, "sites": [["Sr", "4i", 0.0988, 0, 0.4514], ["Sr", "4i", 0.3311, 0, 0.1875], ["Sr", "4i", 0.3612, 0, 0.7848], ["Pt", "4i", 0.2708, 0, 0.4204], ["In", "4i", 0.066, 0, 0.9314]], "relaxed_in": "r²SCAN", "starting_structure": "a calculated one from the Alexandria database"}, "values": {"plasma_frequency_eV": 2.53, "rms_fermi_velocity_1e5_m_per_s": 4.14, "resistivity_times_mean_free_path_1e-16_ohm_m2": 33.7, "lowest_plasma_frequency_eV": 1.98, "highest_plasma_frequency_eV": 3.17, "resistivity_times_mean_free_path_along_best_axis_1e-16_ohm_m2": 23.9, "resistivity_times_mean_free_path_along_worst_axis_1e-16_ohm_m2": 50.6}, "ground_state": {"method": "r²SCAN", "program": "dft", "energy_above_hull_meV_per_atom": 94, "magnetic_order": "none"}, "notes_on_the_results": {"notes": ["The plasma frequency is 3.17 eV along b, 2.29 normal to the ab plane and 1.98 along a, with a root mean square of 2.53. On their own k-mesh, these sums have 0.51 states per eV and atom at the Fermi level.", "The resistivity times λ is 23.9 × 10⁻¹⁶ Ω m² along b, 36.8 at 2° from the normal to the ab plane and 50.6 at 2° from a, with a harmonic mean of 33.7."]}, "run_times": {"this_property": ["r²SCAN single point with band energies, 7 runs (10 atoms, 135 k-points): from 13 s (bands at 64 k-points) to 45 s (bands at 320 k-points) on 16 vCPUs (AMD EPYC), summing to 3.3 min.", "BoltzTraP2, band interpolation and Boltzmann transport, 4 runs (10 atoms, 6 bands): from 3 s (64 irreducible k-points) to 8 s (1,231 irreducible k-points) on 4 vCPUs (AMD EPYC), summing to 18 s.", "Together these used 54 vCPU-minutes."]}}